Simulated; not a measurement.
{"formula": "PdSb3", "space_group": "Im-3", "property": "electric field gradients and quadrupole couplings", "method": {"name": "r²SCAN+rVV10", "program": "our DFT code", "known_error": "In our tests on 74 crystals, 83 quadrupole couplings of various elements lay typically 10% from the measured ones, and within 25% four times in five, though small ones can be far off."}, "notes": ["The gradients are for atoms at rest. Vzz is the tensor's principal value of largest size. A coupling is the size of eQVzz/h, for the isotope's tabulated quadrupole moment Q (Stone, IAEA, INDC(NDS)-0833, 2021).", "Spin–orbit coupling is left out, which can move the gradients at and beside Sb. In our tests it moved some heavy elements' by next to nothing, and Bi's in Bi₂Se₃ by over half.", "The gradient at Pd is what is left of large parts that cancel. In our repeats of gradients over 0.3 × 10²¹ V/m² that passed our other checks, our DFT code's and VASP's sizes differed by over a quarter at 3 of 36 sites of Pd and 12 of 55 of Pt."], "caution": "Some of these results are doubtful; see the notes after them.", "values": {"sites": {"Pd": {"Vzz_1e21_V_per_m2": -0.71, "asymmetry": 0.0, "isotope": "105Pd", "quadrupole_coupling_size_MHz": 11.3, "highest_NQR_line_MHz": 3.38}, "Sb": {"Vzz_1e21_V_per_m2": 8.0, "asymmetry": 0.82, "Vzz_axis": "along ⟨110⟩", "isotope": "121Sb", "quadrupole_coupling_size_MHz": 105, "highest_NQR_line_MHz": 28.6}}}, "structure": {"cell": {"a": 9.462}, "sites": [["Pd", "8c", 0.25, 0.25, 0.25], ["Sb", "24g", 0, 0.1537, 0.3452]], "relaxed_in": "r²SCAN+rVV10", "starting_structure": "a calculated one, made by putting other elements into a structure from the Materials Project or the Crystallography Open Database and relaxing it with the learned potential PET-OMat"}, "ground_state": {"method": "r²SCAN+rVV10", "program": "our DFT code", "energy_above_hull_meV_per_atom": 35, "magnetic_order": "none"}, "notes_on_the_results": {"notes": ["By Löwdin's projections, Sb's p orbital along the axis of Vzz holds 1.01 electrons, and the two across it 1.11 each on average. These counts move charge from anions to cations, so they compare only between sites with like neighbours, and to about 0.03 electron. In our tests an imbalance of under 0.2 electron followed the gradient poorly.", "At Pd, a coarser mesh of k-points may change the gradient by up to a quarter, or by 0.04 × 10²¹ V/m² where it is small.", "Where the asymmetry is near 1, Vzz's sign and axis say little."]}, "run_times": {"this_property": ["Our DFT code, r²SCAN+rVV10 single point with electric field gradients, 2 runs (16 atoms): 9 s (8×8×8 k-mesh) and 20 s (6×6×6 k-mesh) on 16 vCPUs.", "Our DFT code, r²SCAN+rVV10 single point (16 atoms, 6×6×6 k-mesh): 21 s on 16 vCPUs (Intel Xeon).", "Together these used 13 vCPU-minutes."]}}